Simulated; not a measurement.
{"formula": "K2Tc3S6", "space_group": "C2/c", "property": "effective masses", "method": {"name": "r²SCAN without spin–orbit coupling or phonons, as the bare bands' conductivity masses, averaged over each edge's carriers at 300 K", "program": "The DFT code and BoltzTraP2 26.3.1"}, "notes": ["A carrier's mass is the harmonic mean over directions.", "The distance to the next band is the least at one k-point, among the states within 0.1 eV of the edge.", "A density-of-states mass gives the effective density of states at 300 K, and can lie under the conductivity mass where a band isn't parabolic.", "Values are capped at 50 mₑ. A heavier mass is only rough, and the interpolation's noise can make it far too light.", "Coordinates of k are in the reciprocal axes of the conventional cell.", "The remaining notes are on the crystal's structure and ground state.", "The gap in r²SCAN is typically 20 to 30% too narrow, by our tests."], "caution": "Some of these results are doubtful; see the notes after them.", "structure": {"cell": {"a": 16.531, "b": 9.76, "c": 11.903, "beta": 91.49}, "sites": [["K", "4e", 0, 0.1055, 0.25], ["K", "4e", 0, 0.7137, 0.25], ["K", "8f", 0.1165, 0.2585, 0.0202], ["Tc", "8f", 0.1571, 0.3467, 0.4747], ["Tc", "8f", 0.2079, 0.1067, 0.4164], ["Tc", "8f", 0.2076, 0.1765, 0.6285], ["S", "8f", 0.0296, 0.471, 0.4261], ["S", "8f", 0.0842, 0.1392, 0.5187], ["S", "8f", 0.1481, 0.0849, 0.8033], ["S", "8f", 0.1645, 0.2772, 0.2829], ["S", "8f", 0.1644, 0.4057, 0.6684], ["S", "8f", 0.2428, 0.4618, 0.9334]], "relaxed_in": "r²SCAN", "starting_structure": "a calculated one from the Materials Project"}, "values": {"electron_mass_mₑ": "over 50", "electron_masses_by_direction_mₑ": {"normal to the bc plane": "over 50", "along c": "over 50", "along b": "over 50"}, "electron_density_of_states_mass_mₑ": 25, "effective_density_of_conduction_states_at_300_K_per_cm3": 3.1e+21, "conduction_bottom_at": "zone-boundary point k = (1, 0, 0)", "distance_to_the_next_conduction_band_eV": 0.0, "hole_mass_mₑ": 1.7, "hole_masses_by_direction_mₑ": {"along b": 0.92, "along c": 1.8, "normal to the bc plane": 9.4}, "hole_density_of_states_mass_mₑ": 2.2, "effective_density_of_valence_states_at_300_K_per_cm3": 8.2e+19, "valence_top_at": "zone-boundary point k = (1, 0, 0)", "distance_to_the_next_valence_band_eV": 0.02}, "ground_state": {"method": "r²SCAN", "program": "dft", "energy_above_hull_meV_per_atom": 0, "magnetic_order": "none"}, "notes_on_the_results": {"notes": ["Electrons, whose edge lies at the zone-boundary point k = (1, 0, 0): 460 mₑ normal to the bc plane, 670 along c and 1200 along b, with a harmonic mean of 670. Their density-of-states mass, with all bands and valleys, is 25.0 mₑ. At the edge's own wavevector, the next band lies 0.01 eV higher. Among the states within 0.1 eV of the edge, that vertical distance falls to zero."], "on_the_method": {"known_error": "We have no test on bands as narrow as its electrons', whose masses depend strongly on the functional, and whose real carriers often hop as small polarons, while in our tests the holes' masses of nine semiconductors were 13% off HSE06's."}}, "run_times": {"this_property": ["r²SCAN single point with band energies, 5 runs (44 atoms, 16 k-points): from 14 s (bands at 21 k-points) to 3.7 min (bands at 320 k-points) on 16 vCPUs, summing to 11 min.", "BoltzTraP2, band interpolation and Boltzmann transport (44 atoms, 14 bands, 397 irreducible k-points): 3 s on 4 vCPUs (AMD EPYC).", "Together these used 3.0 vCPU-hours."]}}